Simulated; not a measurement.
{"formula": "Sr2PtGa2", "space_group": "C2/m", "property": "optical response and colour of a metal", "method": {"name": "r²SCAN", "program": "dft", "known_error": "In our tests on 21 metals, its reflectance near 633 nm missed the measured one by 4 percentage points in the median, but by 19 to 28 in copper, TiN and AuAl₂, and in an earlier test by 38 in VN."}, "notes": ["The spectrum is that of independent particles, without local fields or spin–orbit coupling. The free electrons' damping isn't calculated, but taken as 0.1 eV. The transitions between bands are smeared by 0.1 eV, and their lifetimes, which would smooth peaks and dips, are left out.", "A reflectance is a flat surface's at normal incidence, and the colour is that of its mirror reflection in daylight. They and ε are means over polarisations. The film is free-standing and has that mean ε, and the sunlight is AM1.5G. The sphere is far smaller than the wavelength, and a value for a range is a mean over photon energy.", "The lowest plasmon is taken as the first energy at which ε₁ rises through zero with an ε₂ under 2, or under 5 if that zero is sharp. The strongest peak of energy loss can lie far higher. Over 8 eV ε₁ often grazes zero, so the plasmon can be many eV wide, and another zero could have counted. Its energy hasn't been tested against measurement."], "values": {"unscreened_plasma_energy_of_free_electrons_eV": 3.25, "least_unscreened_plasma_energy_over_polarisations_eV": 1.98, "polarisation_of_plasmon_and_onset": "in the direction in which the crystal conducts best", "lowest_plasmon_eV": 11.54, "interband_onset_eV": null, "reflectance_percent": {"450 nm": 45, "550 nm": 63, "633 nm": 63, "650 nm": 62}, "permittivity_at_633_nm": {"ε1": -8.3, "ε2": 14}, "interband_ε2": {"0.5 eV": 71, "0.75 eV": 45, "1 eV": 29, "1.25 eV": 21, "1.5 eV": 15, "2 eV": 13, "3 eV": 4.7, "5 eV": 4.5}, "plasmonic_quality_−ε1/ε2_at_633_nm": 0.57, "colour_CIELAB": {"L*": 83, "a*": -4, "b*": 15, "C*": 15}, "sunlight_absorbed_by_an_opaque_piece_percent": 39, "daylight_through_a_10_nm_film_percent": 40, "width_of_hyperbolic_range_eV": 0.0, "absorption_of_a_small_sphere_in_water_um2_per_um3": {"400 to 700 nm": 34, "700 to 1350 nm": 6.0}, "mean_interband_ε2_from_800_to_2500_nm": 33}, "structure": {"cell": {"a": 11.91, "b": 4.215, "c": 11.726, "beta": 114.39}, "sites": [["Sr", "4i", 0.1024, 0, 0.3874], ["Sr", "4i", 0.2865, 0, 0.8571], ["Pt", "4i", 0.436, 0, 0.1901], ["Ga", "4i", 0.0345, 0, 0.9118], ["Ga", "4i", 0.3936, 0, 0.3871]], "relaxed_in": "r²SCAN", "starting_structure": "a calculated one from the Alexandria database"}, "ground_state": {"method": "r²SCAN", "program": "dft", "energy_above_hull_meV_per_atom": 55, "magnetic_order": "none"}, "notes_on_the_results": {"notes": ["The free electrons' plasma energy is 3.25 eV (4.4 along b, 2.9 at 3° from c and 2.0 nearly perpendicular to the bc plane). The plasmon is given for light polarised in the direction in which the crystal conducts best. That polarisation's ε₁ first rises through zero at 5.54 eV, but with an ε₂ of 2.8 that is too damped to count as a plasmon. With such a loss a zero counts only if its width is under a fifth of its energy, and this one's width is 2.59 eV. The lowest zero that is sharp, or has little loss, is the plasmon at 11.54 eV.", "Up to 8 eV, the mean ε₂ of the transitions between bands has a local peak of 6.1 at 4.2 eV. For light polarised in the direction in which the crystal conducts best, the ε₂ of the transitions between bands is already over 1 at 0.3 eV, the lowest energy that is looked at, so no onset is given. A clear window, in which it stays under 1 just above the plasmon, is looked for only where the plasmon lies under 5 eV.", "At 633 nm, by axis, ε is −11 + 14i at 10° from c, −11 + 13i along b and −2.3 + 16i nearly perpendicular to the bc plane. Depending on the polarisation, the reflectance runs from 53 to 68%, a contrast of 15 points.", "The absorption of a small sphere of it in water has no strong, clear peak between 0.5 and 5 eV, but rises to 82 μm² per μm³ by 5 eV. The sphere's plasmon needs ε₁ near −3.5 and a small ε₂.", "From 2.72 eV to 5.35 eV, ε₁ is negative for one polarisation and positive for another, and that is the widest of several such stretches. But to count as hyperbolic it has to be larger in size than ε₂ in both, and no such range is 0.05 eV wide. Within that stretch it comes nearest at 3.44 eV, where ε is −2.4 + 4.8i along b and 2.4 + 5.6i at 47° from a."]}, "run_times": {"this_property": ["r²SCAN single point with independent-particle optics (10 atoms, 240 k-points, 120-point k-mesh for the optics, 170 bands, k·p interpolation between the k-points): 50 s on 16 vCPUs (AMD EPYC)."]}}